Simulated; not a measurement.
{"formula": "Ba2PuO2(PO4)2", "space_group": "C2/m", "property": "relaxed structure and formation energy", "method": {"name": "r²SCAN", "program": "dft", "known_error": "On compounds of Pa to Cm in our tests, with or without rVV10, it missed over 50 measured formation enthalpies by 0.07 to 0.08 eV per atom and 147 volumes by 2.2% on average."}, "notes": ["A learned potential took the relaxation's first steps, and DFT finished it. No distortion of lower symmetry was looked for, except any that an order of spins or orbitals brings, so the crystal may be unstable against one.", "The values with spin–orbit coupling rest on a further run, with no atom moved and the spins started along c. All the others leave it out. With Pa to Cm we haven't tested the coupling's effect on the formation energy against measurement, and it can differ much between functionals and between programs.", "The hull is built from a list of measured and predicted phases of these elements, in the same method. Most of those were relaxed by a learned potential and then loosely by DFT, which in a few left the potential's cell as it was.", "In our tests the cohesive energies of Th to Cm missed by up to 1 eV per atom.", "The density takes Pu's mass number as 244.", "A label such as O1 counts that element's sites, in the structure's order.", "Our list of phases has no other structure of this formula, so none was compared.", "A partly filled 5f shell has several states in r²SCAN, and a calculation can end in one that is up to 0.1 eV per atom above the lowest, with another gap and another ranking of the magnetic orders.", "The moments on plutonium are the spins alone, without the orbital moment, which opposes the spin and is usually as large or larger. The real moments on plutonium, and their order, may be quite different, or they may vanish.", "Plutonium has no stable isotope, so this crystal is radioactive.", "With spin–orbit coupling a gap in r²SCAN is usually too narrow, so it needn't be nearer the real one than the gap without.", "r²SCAN can choose the wrong magnetic order, or give one to a crystal that really has none."], "caution": "Some of these results are doubtful; see the notes after them.", "structure": {"cell": {"a": 12.49, "b": 5.507, "c": 6.967, "beta": 102.84}, "sites": [["Ba", "4i", 0.3357, 0, 0.2929], ["Pu", "2a", 0, 0, 0], ["P", "4i", 0.352, 0, 0.7786], ["O", "4i", 0.0197, 0, 0.759], ["O", "4i", 0.2417, 0, 0.6318], ["O", "4i", 0.4479, 0, 0.6776], ["O", "8j", 0.1412, 0.2753, 0.0813]], "relaxed_in": "r²SCAN", "before_relaxation": {"source": "a guess, made by putting other elements into another crystal's structure, and relaxing or resizing it with learned potentials", "space_group": "C2/m", "cell": {"a": 12.528, "b": 5.436, "c": 6.994, "beta": 102.4}, "sites": [["Ba", "4i", 0.3363, 0, 0.2934], ["Pu", "2a", 0, 0, 0], ["P", "4i", 0.3531, 0, 0.7761], ["O", "4i", 0.0295, 0, 0.7635], ["O", "4i", 0.2444, 0, 0.6293], ["O", "4i", 0.4495, 0, 0.6776], ["O", "8j", 0.1417, 0.2725, 0.0854]]}}, "values": {"formation_energy_eV_per_atom": -2.97, "energy_above_hull_meV_per_atom": 0, "cohesive_energy_eV_per_atom": 5.8, "band_gap_eV": 1.64, "gap_is_direct": false, "least_direct_gap_eV": 1.71, "density_g_per_cm3": 5.26, "volume_Å3_per_atom": 15.57, "magnetic_order": "ferromagnetic", "kind_of_order_is_decided_in_this_method": false, "net_moment_μB_per_formula_unit": 2.0, "formation_energy_with_spin_orbit_eV_per_atom": -2.99, "band_gap_with_spin_orbit_eV": 1.44, "dimensions_of_bonding": 3, "is_polar": false, "nearest_neighbours_Å": {"P–O": 1.52, "Pu–O": 1.75, "Ba–O": 2.67}, "neighbours": {"Ba": "11 O at 2.67 to 3.36 Å", "Pu": "6 O (2 at 1.75 and 4 at 2.30 Å, the nearest two 180° apart) [PuO₆ octahedron, uneven bonds, angles 83 to 97°]", "P": "4 O (2 at 1.52 and 2 at 1.57 Å)", "O1": "1 Pu at 1.75 Å and 2 Ba at 3.36 Å", "O2": "1 P at 1.52 Å and 3 Ba (1 at 2.86 and 2 at 3.00 Å)", "O3": "1 P at 1.52 Å and 2 Ba at 2.67 and 2.73 Å", "O4": "1 P at 1.57 Å, 1 Pu at 2.30 Å and 2 Ba at 2.96 Å"}, "shortest_distances_of_other_pairs_Å": {"Ba–P": 3.34}, "lowest_mixture_of_other_formulas": [{"formula": "Ba3(PO4)2", "space_group": "R-3m", "share_of_atoms": 0.433, "formation_energy_eV_per_atom": -3.151, "structure_is_from": "the Materials Project"}, {"formula": "BaPu(PO4)2", "space_group": "C2/c", "share_of_atoms": 0.4, "formation_energy_eV_per_atom": -3.044, "structure_is_by_analogy": true}, {"formula": "PuO2", "space_group": "Fm-3m", "share_of_atoms": 0.1, "formation_energy_eV_per_atom": -3.581, "structure_is_from": "the Materials Project"}, {"formula": "O2", "space_group": "C2/m", "share_of_atoms": 0.067, "formation_energy_eV_per_atom": -0.028, "structure_is_from": "the Materials Project"}], "energy_above_that_mixture_meV_per_atom": -27}, "notes_on_the_results": {"notes": ["The lowest orders that were compared lie within 1 meV per magnetic atom of each other, so in this method the crystal would order only below about 10 K, if at all, unless other pairs of spins couple more strongly.", "Through its 11 O, Ba shares edges with 7 Ba, 3 Pu and 4 P, and a corner with 1 P. Through its 6 O, Pu shares edges with 6 Ba, and corners with 4 P. Through its 4 O, P shares edges with 4 Ba, and corners with 1 Ba and 2 Pu.", "The formation energy is relative to bcc Ba, distorted δ-Pu (not its usual form, antiferromagnetic in r²SCAN, unlike the real metal), black P (measured enthalpies usually start from red P or else from white P, which lies higher) and O₂ molecules.", "The magnetic order is undecided, since the lowest states are too close to rank with confidence.", "The band gap is indirect, from Γ to the zone-boundary point k = (0.5, 0.5, −0.5). Both edges of the gap belong to the majority spin. The least direct gap within one spin lies at the zone-boundary point k = (0.5, 0.5, −0.5). r²SCAN puts the filled 5f levels of plutonium too high and the empty ones too low, so the real gap may be much wider than r²SCAN's, as it was by 1.5 to 2 eV in our tests of three dioxides. Here k is in the reciprocal axes of the conventional cell."]}, "run_times": {"relaxation_and_ground_state": ["The learned potential PET-OMat, first guess at the structure, which DFT may not use (15 atoms): 12 s on 4 vCPUs (AMD EPYC).", "r²SCAN single point, 9 runs: from 15 s (15 atoms, 30 k-points, light settings) to 62 s (15 atoms, 48 k-points, spin-polarised) on 4 vCPUs (Intel Xeon), summing to 5.3 min.", "r²SCAN single point, 12 runs (spin-polarised): from 10 s (30 atoms, 18 k-points, light settings) to 44 s (30 atoms, 24 k-points, light settings) on 16 vCPUs, summing to 5.1 min.", "r²SCAN relaxation (15 atoms, 48 k-points, spin-polarised, 9 steps): 60 s on 16 vCPUs (AMD EPYC).", "r²SCAN single point with band energies, 3 runs (15 atoms, 240 k-points, spin-polarised): from 21 s (bands at 15 k-points) to 39 s (bands at 89 k-points) on 16 vCPUs (AMD EPYC), summing to 85 s.", "r²SCAN single point with band energies (15 atoms, 30 k-points, bands at 14 k-points, spin-polarised): 42 s on 4 vCPUs (Intel Xeon).", "r²SCAN+SOC single point with band energies, 2 runs (15 atoms, 30 k-points): 43 s (bands at 14 k-points) and 3.2 min (with a search for the band edges over many further k-points) on 16 vCPUs (AMD EPYC).", "Together these used 3.5 vCPU-hours."]}}